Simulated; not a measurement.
{"series": "on AlN(10-10), with one NH₂ on each top Al and one H on each top N: AlL₃ binds at N–H and loses L as HL", "what_changes": "the ligand L", "about": "These values are gathered from the members' own records, and the series may have further members that aren't given here. A pair of members is compared in the methods that have both. The methods disagree on it if two put it in opposite orders, each by more than any stated margin, and it's otherwise too close to tell if one is within that margin. Signs are counted likewise. A percentage is null where the mean size is within the margin. Agreement between methods doesn't show that they're right.", "quantities": [{"quantity": "the barrier from the lowest earlier minimum on the surface to the saddle, in eV", "methods_and_checks": ["Plane-wave PAW DFT on slabs in the DFT code, with no zero-point terms. A learned potential proposed the structures, r²SCAN+rVV10 converged them, and any other method is a single point on those. This sort of step missed our check against measurements. Against 4 measured apparent activation energies, of silanes with silica's OH and of water with Al–CH₃, with zero-point terms added, r²SCAN+rVV10 was off by 0.27 eV on average (31% of their mean size), and too low in 2. On the same structures the error was 0.26 eV (30%) in HSE06-D3(BJ), 0.28 eV (33%) in rev-vdW-DF2, 0.48 eV (56%) in RPBE. Of 5 differences over 0.3 eV between those cases, r²SCAN+rVV10 had the right sign in 3, and was off by 0.45 eV (55%) on average. One reference was measured in supercritical CO₂, and one is our slope through two measured rates. No barrier of a metal precursor, or on a nitride, was checked. As a rough test of energies, one molecule's ligand exchanges in r²SCAN+rVV10 released this share of a whole cycle's measured heat, which includes the film's condensation: 72% for Al₂O₃. RPBE has no dispersion term, so can put a state that dispersion binds, as it does a large adsorbed molecule, far too high. The methods' agreement is therefore also counted without it."], "members": [{"member": "Br (monomer)", "r²SCAN+rVV10": 0.53, "HSE06-D3(BJ)": 0.62, "rev-vdW-DF2": 0.52, "RPBE": 0.49, "ωB97M-V": 0.61}, {"member": "Cl (monomer)", "note": "Its own record lists a doubt. Its largest rise ends at a product far above its lowest.", "r²SCAN+rVV10": 0.71, "HSE06-D3(BJ)": 0.71, "rev-vdW-DF2": 0.63, "RPBE": 0.46, "ωB97M-V": 0.79}, {"member": "Et (monomer)", "r²SCAN+rVV10": 1.06, "HSE06-D3(BJ)": 1.11, "rev-vdW-DF2": 1.09, "RPBE": 1.32, "ωB97M-V": 1.2}, {"member": "Me (monomer)", "note": "Its own record lists a doubt.", "r²SCAN+rVV10": 1.1, "HSE06-D3(BJ)": 1.15, "rev-vdW-DF2": 1.05, "RPBE": 0.94, "ωB97M-V": 1.28}], "agreement": {"margin": 0.03, "all methods but RPBE": {"on_each_member's_sign": {"agree": 4, "disagree": 0}, "on_each_pair's_order": {"agree": 5, "disagree": 1}}, "all methods": {"on_each_member's_sign": {"agree": 4, "disagree": 0}, "on_each_pair's_order": {"agree": 4, "disagree": 1, "too_close_to_tell": 1}}, "HSE06-D3(BJ) against r²SCAN+rVV10": {"on_each_member's_sign": {"agree": 4, "disagree": 0}, "on_each_pair's_order": {"agree": 6, "disagree": 0}, "mean_difference": 0.0475, "mean_absolute_difference_as_percent_of_the_mean_size": 5.6, "mean_absolute_difference_in_changes_between_members_as_percent_of_their_mean_size": 13.1}, "rev-vdW-DF2 against r²SCAN+rVV10": {"on_each_member's_sign": {"agree": 4, "disagree": 0}, "on_each_pair's_order": {"agree": 5, "disagree": 1}, "mean_difference": -0.0275, "mean_absolute_difference_as_percent_of_the_mean_size": 5.0, "mean_absolute_difference_in_changes_between_members_as_percent_of_their_mean_size": 18.0}, "ωB97M-V against r²SCAN+rVV10": {"on_each_member's_sign": {"agree": 4, "disagree": 0}, "on_each_pair's_order": {"agree": 6, "disagree": 0}, "mean_difference": 0.12, "mean_absolute_difference_as_percent_of_the_mean_size": 14.1, "mean_absolute_difference_in_changes_between_members_as_percent_of_their_mean_size": 17.5}, "RPBE against r²SCAN+rVV10": {"on_each_member's_sign": {"agree": 4, "disagree": 0}, "on_each_pair's_order": {"agree": 4, "disagree": 1, "too_close_to_tell": 1}, "mean_difference": -0.0475, "mean_absolute_difference_as_percent_of_the_mean_size": 20.9, "mean_absolute_difference_in_changes_between_members_as_percent_of_their_mean_size": 80.1}}}, {"quantity": "the largest rise on the whole way from the reactants to the products, any desorption included, in eV", "methods_and_checks": ["Plane-wave PAW DFT on slabs in the DFT code, with no zero-point terms. A learned potential proposed the structures, r²SCAN+rVV10 converged them, and any other method is a single point on those. This sort of step missed our check against measurements. Against 4 measured apparent activation energies, of silanes with silica's OH and of water with Al–CH₃, with zero-point terms added, r²SCAN+rVV10 was off by 0.27 eV on average (31% of their mean size), and too low in 2. On the same structures the error was 0.26 eV (30%) in HSE06-D3(BJ), 0.28 eV (33%) in rev-vdW-DF2, 0.48 eV (56%) in RPBE. Of 5 differences over 0.3 eV between those cases, r²SCAN+rVV10 had the right sign in 3, and was off by 0.45 eV (55%) on average. One reference was measured in supercritical CO₂, and one is our slope through two measured rates. No barrier of a metal precursor, or on a nitride, was checked. As a rough test of energies, one molecule's ligand exchanges in r²SCAN+rVV10 released this share of a whole cycle's measured heat, which includes the film's condensation: 72% for Al₂O₃. RPBE has no dispersion term, so can put a state that dispersion binds, as it does a large adsorbed molecule, far too high. The methods' agreement is therefore also counted without it."], "members": [{"member": "Br (monomer)", "r²SCAN+rVV10": 1.44, "HSE06-D3(BJ)": 1.51, "rev-vdW-DF2": 1.3, "RPBE": 0.7, "ωB97M-V": 1.36}, {"member": "Cl (monomer)", "note": "Its own record lists a doubt. Its largest rise ends at a product far above its lowest.", "r²SCAN+rVV10": 1.47, "HSE06-D3(BJ)": 1.49, "rev-vdW-DF2": 1.29, "RPBE": 0.57, "ωB97M-V": 1.44}, {"member": "Et (monomer)", "r²SCAN+rVV10": 1.06, "HSE06-D3(BJ)": 1.11, "rev-vdW-DF2": 1.09, "RPBE": 1.32, "ωB97M-V": 1.2}, {"member": "Me (monomer)", "note": "Its own record lists a doubt.", "r²SCAN+rVV10": 1.1, "HSE06-D3(BJ)": 1.15, "rev-vdW-DF2": 1.05, "RPBE": 0.94, "ωB97M-V": 1.28}], "agreement": {"margin": 0.03, "all methods but RPBE": {"on_each_member's_sign": {"agree": 4, "disagree": 0}, "on_each_pair's_order": {"agree": 4, "disagree": 1, "too_close_to_tell": 1}}, "all methods": {"on_each_member's_sign": {"agree": 4, "disagree": 0}, "on_each_pair's_order": {"agree": 0, "disagree": 6}}, "HSE06-D3(BJ) against r²SCAN+rVV10": {"on_each_member's_sign": {"agree": 4, "disagree": 0}, "on_each_pair's_order": {"agree": 5, "disagree": 0, "too_close_to_tell": 1}, "mean_difference": 0.0475, "mean_absolute_difference_as_percent_of_the_mean_size": 3.7, "mean_absolute_difference_in_changes_between_members_as_percent_of_their_mean_size": 9.6}, "rev-vdW-DF2 against r²SCAN+rVV10": {"on_each_member's_sign": {"agree": 4, "disagree": 0}, "on_each_pair's_order": {"agree": 4, "disagree": 1, "too_close_to_tell": 1}, "mean_difference": -0.085, "mean_absolute_difference_as_percent_of_the_mean_size": 7.9, "mean_absolute_difference_in_changes_between_members_as_percent_of_their_mean_size": 45.9}, "ωB97M-V against r²SCAN+rVV10": {"on_each_member's_sign": {"agree": 4, "disagree": 0}, "on_each_pair's_order": {"agree": 5, "disagree": 0, "too_close_to_tell": 1}, "mean_difference": 0.0525, "mean_absolute_difference_as_percent_of_the_mean_size": 8.5, "mean_absolute_difference_in_changes_between_members_as_percent_of_their_mean_size": 60.5}, "RPBE against r²SCAN+rVV10": {"on_each_member's_sign": {"agree": 4, "disagree": 0}, "on_each_pair's_order": {"agree": 0, "disagree": 5, "too_close_to_tell": 1}, "mean_difference": -0.385, "mean_absolute_difference_as_percent_of_the_mean_size": 40.6, "mean_absolute_difference_in_changes_between_members_as_percent_of_their_mean_size": 258.6}}}, {"quantity": "the saddle's energy from the gas, in eV", "methods_and_checks": ["Plane-wave PAW DFT on slabs in the DFT code, with no zero-point terms. A learned potential proposed the structures, r²SCAN+rVV10 converged them, and any other method is a single point on those. This sort of step missed our check against measurements. Against 4 measured apparent activation energies, of silanes with silica's OH and of water with Al–CH₃, with zero-point terms added, r²SCAN+rVV10 was off by 0.27 eV on average (31% of their mean size), and too low in 2. On the same structures the error was 0.26 eV (30%) in HSE06-D3(BJ), 0.28 eV (33%) in rev-vdW-DF2, 0.48 eV (56%) in RPBE. Of 5 differences over 0.3 eV between those cases, r²SCAN+rVV10 had the right sign in 3, and was off by 0.45 eV (55%) on average. One reference was measured in supercritical CO₂, and one is our slope through two measured rates. No barrier of a metal precursor, or on a nitride, was checked. As a rough test of energies, one molecule's ligand exchanges in r²SCAN+rVV10 released this share of a whole cycle's measured heat, which includes the film's condensation: 72% for Al₂O₃. RPBE has no dispersion term, so can put a state that dispersion binds, as it does a large adsorbed molecule, far too high. The methods' agreement is therefore also counted without it."], "members": [{"member": "Br (monomer)", "r²SCAN+rVV10": -1.89, "HSE06-D3(BJ)": -2.12, "rev-vdW-DF2": -1.64, "RPBE": -0.46, "ωB97M-V": -1.83}, {"member": "Cl (monomer)", "note": "Its own record lists a doubt. Its largest rise ends at a product far above its lowest.", "r²SCAN+rVV10": -1.76, "HSE06-D3(BJ)": -1.97, "rev-vdW-DF2": -1.54, "RPBE": -0.39, "ωB97M-V": -1.71}, {"member": "Et (monomer)", "r²SCAN+rVV10": -0.57, "HSE06-D3(BJ)": -0.61, "rev-vdW-DF2": -0.3, "RPBE": 1.29, "ωB97M-V": -0.46}, {"member": "Me (monomer)", "note": "Its own record lists a doubt.", "r²SCAN+rVV10": -0.37, "HSE06-D3(BJ)": -0.39, "rev-vdW-DF2": -0.19, "RPBE": 0.76, "ωB97M-V": -0.18}], "agreement": {"margin": 0.03, "all methods but RPBE": {"on_each_member's_sign": {"agree": 4, "disagree": 0}, "on_each_pair's_order": {"agree": 6, "disagree": 0}}, "all methods": {"on_each_member's_sign": {"agree": 2, "disagree": 2}, "on_each_pair's_order": {"agree": 5, "disagree": 1}}, "HSE06-D3(BJ) against r²SCAN+rVV10": {"on_each_member's_sign": {"agree": 4, "disagree": 0}, "on_each_pair's_order": {"agree": 6, "disagree": 0}, "mean_difference": -0.125, "mean_absolute_difference_as_percent_of_the_mean_size": 10.9, "mean_absolute_difference_in_changes_between_members_as_percent_of_their_mean_size": 13.9}, "rev-vdW-DF2 against r²SCAN+rVV10": {"on_each_member's_sign": {"agree": 4, "disagree": 0}, "on_each_pair's_order": {"agree": 6, "disagree": 0}, "mean_difference": 0.23, "mean_absolute_difference_as_percent_of_the_mean_size": 20.0, "mean_absolute_difference_in_changes_between_members_as_percent_of_their_mean_size": 5.2}, "ωB97M-V against r²SCAN+rVV10": {"on_each_member's_sign": {"agree": 4, "disagree": 0}, "on_each_pair's_order": {"agree": 6, "disagree": 0}, "mean_difference": 0.102, "mean_absolute_difference_as_percent_of_the_mean_size": 8.9, "mean_absolute_difference_in_changes_between_members_as_percent_of_their_mean_size": 8.2}, "RPBE against r²SCAN+rVV10": {"on_each_member's_sign": {"agree": 2, "disagree": 2}, "on_each_pair's_order": {"agree": 5, "disagree": 1}, "mean_difference": 1.45, "mean_absolute_difference_as_percent_of_the_mean_size": 126.1, "mean_absolute_difference_in_changes_between_members_as_percent_of_their_mean_size": 39.1}}}, {"quantity": "the adsorption energy, in eV", "methods_and_checks": ["Plane-wave PAW DFT on slabs in the DFT code, with no zero-point terms. A learned potential proposed the structures, r²SCAN+rVV10 converged them, and any other method is a single point on those. This sort of step missed our check against measurements. Against 4 measured apparent activation energies, of silanes with silica's OH and of water with Al–CH₃, with zero-point terms added, r²SCAN+rVV10 was off by 0.27 eV on average (31% of their mean size), and too low in 2. On the same structures the error was 0.26 eV (30%) in HSE06-D3(BJ), 0.28 eV (33%) in rev-vdW-DF2, 0.48 eV (56%) in RPBE. Of 5 differences over 0.3 eV between those cases, r²SCAN+rVV10 had the right sign in 3, and was off by 0.45 eV (55%) on average. One reference was measured in supercritical CO₂, and one is our slope through two measured rates. No barrier of a metal precursor, or on a nitride, was checked. As a rough test of energies, one molecule's ligand exchanges in r²SCAN+rVV10 released this share of a whole cycle's measured heat, which includes the film's condensation: 72% for Al₂O₃. RPBE has no dispersion term, so can put a state that dispersion binds, as it does a large adsorbed molecule, far too high. The methods' agreement is therefore also counted without it."], "members": [{"member": "Br (monomer)", "r²SCAN+rVV10": -2.42, "HSE06-D3(BJ)": -2.73, "rev-vdW-DF2": -2.16, "RPBE": -0.95, "ωB97M-V": -2.44}, {"member": "Cl (monomer)", "note": "Its own record lists a doubt. Its largest rise ends at a product far above its lowest.", "r²SCAN+rVV10": -2.47, "HSE06-D3(BJ)": -2.68, "rev-vdW-DF2": -2.17, "RPBE": -0.85, "ωB97M-V": -2.5}, {"member": "Et (monomer)", "r²SCAN+rVV10": -1.63, "HSE06-D3(BJ)": -1.72, "rev-vdW-DF2": -1.39, "RPBE": -0.02, "ωB97M-V": -1.65}, {"member": "Me (monomer)", "note": "Its own record lists a doubt.", "r²SCAN+rVV10": -1.47, "HSE06-D3(BJ)": -1.54, "rev-vdW-DF2": -1.24, "RPBE": -0.18, "ωB97M-V": -1.46}], "agreement": {"margin": 0.03, "all methods but RPBE": {"on_each_member's_sign": {"agree": 4, "disagree": 0}, "on_each_pair's_order": {"agree": 5, "disagree": 1}}, "all methods": {"on_each_member's_sign": {"agree": 3, "disagree": 0, "too_close_to_tell": 1}, "on_each_pair's_order": {"agree": 4, "disagree": 2}}, "HSE06-D3(BJ) against r²SCAN+rVV10": {"on_each_member's_sign": {"agree": 4, "disagree": 0}, "on_each_pair's_order": {"agree": 5, "disagree": 1}, "mean_difference": -0.17, "mean_absolute_difference_as_percent_of_the_mean_size": 8.5, "mean_absolute_difference_in_changes_between_members_as_percent_of_their_mean_size": 22.2}, "rev-vdW-DF2 against r²SCAN+rVV10": {"on_each_member's_sign": {"agree": 4, "disagree": 0}, "on_each_pair's_order": {"agree": 5, "disagree": 0, "too_close_to_tell": 1}, "mean_difference": 0.258, "mean_absolute_difference_as_percent_of_the_mean_size": 12.9, "mean_absolute_difference_in_changes_between_members_as_percent_of_their_mean_size": 6.1}, "ωB97M-V against r²SCAN+rVV10": {"on_each_member's_sign": {"agree": 4, "disagree": 0}, "on_each_pair's_order": {"agree": 6, "disagree": 0}, "mean_difference": -0.015, "mean_absolute_difference_as_percent_of_the_mean_size": 1.0, "mean_absolute_difference_in_changes_between_members_as_percent_of_their_mean_size": 3.2}, "RPBE against r²SCAN+rVV10": {"on_each_member's_sign": {"agree": 3, "disagree": 0, "too_close_to_tell": 1}, "on_each_pair's_order": {"agree": 4, "disagree": 2}, "mean_difference": 1.5, "mean_absolute_difference_as_percent_of_the_mean_size": 75.0, "mean_absolute_difference_in_changes_between_members_as_percent_of_their_mean_size": 29.8}}}, {"quantity": "the reaction energy, in eV", "methods_and_checks": ["Plane-wave PAW DFT on slabs in the DFT code, with no zero-point terms. A learned potential proposed the structures, r²SCAN+rVV10 converged them, and any other method is a single point on those. This sort of step missed our check against measurements. Against 4 measured apparent activation energies, of silanes with silica's OH and of water with Al–CH₃, with zero-point terms added, r²SCAN+rVV10 was off by 0.27 eV on average (31% of their mean size), and too low in 2. On the same structures the error was 0.26 eV (30%) in HSE06-D3(BJ), 0.28 eV (33%) in rev-vdW-DF2, 0.48 eV (56%) in RPBE. Of 5 differences over 0.3 eV between those cases, r²SCAN+rVV10 had the right sign in 3, and was off by 0.45 eV (55%) on average. One reference was measured in supercritical CO₂, and one is our slope through two measured rates. No barrier of a metal precursor, or on a nitride, was checked. As a rough test of energies, one molecule's ligand exchanges in r²SCAN+rVV10 released this share of a whole cycle's measured heat, which includes the film's condensation: 72% for Al₂O₃. RPBE has no dispersion term, so can put a state that dispersion binds, as it does a large adsorbed molecule, far too high. The methods' agreement is therefore also counted without it."], "members": [{"member": "Br (monomer)", "r²SCAN+rVV10": -1.55, "HSE06-D3(BJ)": -1.87, "rev-vdW-DF2": -1.37, "RPBE": -0.39, "ωB97M-V": -1.63}, {"member": "Cl (monomer)", "note": "Its own record lists a doubt. Its largest rise ends at a product far above its lowest.", "r²SCAN+rVV10": -1.67, "HSE06-D3(BJ)": -1.93, "rev-vdW-DF2": -1.49, "RPBE": -0.57, "ωB97M-V": -1.73}, {"member": "Et (monomer)", "r²SCAN+rVV10": -2.7, "HSE06-D3(BJ)": -2.8, "rev-vdW-DF2": -2.42, "RPBE": -1.25, "ωB97M-V": -2.72}, {"member": "Me (monomer)", "note": "Its own record lists a doubt.", "r²SCAN+rVV10": -2.6, "HSE06-D3(BJ)": -2.7, "rev-vdW-DF2": -2.35, "RPBE": -1.39, "ωB97M-V": -2.61}], "agreement": {"margin": 0.03, "all methods but RPBE": {"on_each_member's_sign": {"agree": 4, "disagree": 0}, "on_each_pair's_order": {"agree": 6, "disagree": 0}}, "all methods": {"on_each_member's_sign": {"agree": 4, "disagree": 0}, "on_each_pair's_order": {"agree": 5, "disagree": 1}}, "HSE06-D3(BJ) against r²SCAN+rVV10": {"on_each_member's_sign": {"agree": 4, "disagree": 0}, "on_each_pair's_order": {"agree": 6, "disagree": 0}, "mean_difference": -0.195, "mean_absolute_difference_as_percent_of_the_mean_size": 9.2, "mean_absolute_difference_in_changes_between_members_as_percent_of_their_mean_size": 18.7}, "rev-vdW-DF2 against r²SCAN+rVV10": {"on_each_member's_sign": {"agree": 4, "disagree": 0}, "on_each_pair's_order": {"agree": 6, "disagree": 0}, "mean_difference": 0.223, "mean_absolute_difference_as_percent_of_the_mean_size": 10.4, "mean_absolute_difference_in_changes_between_members_as_percent_of_their_mean_size": 8.4}, "ωB97M-V against r²SCAN+rVV10": {"on_each_member's_sign": {"agree": 4, "disagree": 0}, "on_each_pair's_order": {"agree": 6, "disagree": 0}, "mean_difference": -0.0425, "mean_absolute_difference_as_percent_of_the_mean_size": 2.0, "mean_absolute_difference_in_changes_between_members_as_percent_of_their_mean_size": 5.7}, "RPBE against r²SCAN+rVV10": {"on_each_member's_sign": {"agree": 4, "disagree": 0}, "on_each_pair's_order": {"agree": 5, "disagree": 1}, "mean_difference": 1.23, "mean_absolute_difference_as_percent_of_the_mean_size": 57.7, "mean_absolute_difference_in_changes_between_members_as_percent_of_their_mean_size": 25.1}}}]}